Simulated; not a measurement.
{"series": "Ir(C2H4)(acac)* (acac is acetylacetonate, C5H7O2), on the clean faces of conductors", "what_changes": "the face", "about": "These values are gathered from the members' own records, and the series may have further members that aren't given here. A pair of members is compared in the methods that have both. The methods disagree on it if two put it in opposite orders, each by more than any stated margin, and it's otherwise too close to tell if one is within that margin. Signs are counted likewise. A percentage is null where the mean size is within the margin. Agreement between methods doesn't show that they're right.", "quantities": [{"quantity": "the energy of Ir(solid) + 7 CH4(g) + 2 H2O(g) → Ir(C2H4)(acac)* + 10.5 H2(g), in eV", "methods_and_checks": ["Plane-wave PAW DFT. rev-vdW-DF2 made the structures and vibrations, from starts that learned potentials proposed, and r²SCAN+rVV10, optB88-vdW and RPBE are single points on those structures. optB88-vdW is close kin to rev-vdW-DF2, so their agreement shows little, and RPBE has no dispersion, so it binds large fragments too weakly. A star marks what is adsorbed. Each fragment is alone in its cell on a clean face, where a film that grows is crowded and rough. Energies are electronic, with no zero-point energy unless they say so. Against 9 binding energies of H, O and small molecules on Ru, Rh and Ir, derived from measurements, the mean absolute error was 0.33 eV (29% of the mean size) in rev-vdW-DF2, 0.49 (43%) in r²SCAN+rVV10, 0.33 (29%) in optB88-vdW and 0.29 (25%) in RPBE. In rev-vdW-DF2, all of them were too strong. RPBE's error is mostly that of NH₃ and two alkanes, which it binds too weakly or not at all. In rev-vdW-DF2, 7 differences between them of over 0.2 eV (0.61 on average) were 25% off, and 100% had the right sign. So rev-vdW-DF2 missed our pass mark (0.2 eV and 25%, with differences under 50% off and 85% right in sign). Trends between faces are barely tested. No measured case had a halogen, a precursor or a large ligand, or was on Mo or a compound. In all 26 whole reactions that were checked against tabulated enthalpies (of metal halides, carbonyls and RuO₄), all four methods put the way from the gaseous precursor to the film too far uphill, by a mean 1.6 to 1.9 eV a molecule (47% to 57% of the mean size). Their spread doesn't show this error, and how it's shared among the steps is unknown."], "members": [{"member": "Ir(100)", "rev-vdW-DF2": 5.01, "r²SCAN+rVV10": 5.33, "optB88-vdW": 4.88, "RPBE": 8.11}, {"member": "Ir(111)", "rev-vdW-DF2": 6.31, "r²SCAN+rVV10": 6.72, "optB88-vdW": 6.13, "RPBE": 9.34}, {"member": "Ir(211)", "rev-vdW-DF2": 4.6, "r²SCAN+rVV10": 4.9, "optB88-vdW": 4.44, "RPBE": 7.57}], "agreement": {"margin": 0.05, "all methods but RPBE": {"on_each_member's_sign": {"agree": 3, "disagree": 0}, "on_each_pair's_order": {"agree": 3, "disagree": 0}}, "all methods": {"on_each_member's_sign": {"agree": 3, "disagree": 0}, "on_each_pair's_order": {"agree": 3, "disagree": 0}}, "r²SCAN+rVV10 against rev-vdW-DF2": {"on_each_member's_sign": {"agree": 3, "disagree": 0}, "on_each_pair's_order": {"agree": 3, "disagree": 0}, "mean_difference": 0.343, "mean_absolute_difference_as_percent_of_the_mean_size": 6.5, "mean_absolute_difference_in_changes_between_members_as_percent_of_their_mean_size": 6.4}, "optB88-vdW against rev-vdW-DF2": {"on_each_member's_sign": {"agree": 3, "disagree": 0}, "on_each_pair's_order": {"agree": 3, "disagree": 0}, "mean_difference": -0.157, "mean_absolute_difference_as_percent_of_the_mean_size": 3.0, "mean_absolute_difference_in_changes_between_members_as_percent_of_their_mean_size": 2.9}, "RPBE against rev-vdW-DF2": {"on_each_member's_sign": {"agree": 3, "disagree": 0}, "on_each_pair's_order": {"agree": 3, "disagree": 0}, "mean_difference": 3.03, "mean_absolute_difference_as_percent_of_the_mean_size": 57.2, "mean_absolute_difference_in_changes_between_members_as_percent_of_their_mean_size": 7.6}}}]}